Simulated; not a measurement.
{"material": "amorphous Ge₀.₉Zr₀.₁O₂ on 4H-SiC", "family": "amorphous insulators on GaN and silicon carbide", "design": {"channel": "4H-SiC", "host": "Ge", "guest": "Zr", "share": 0.1, "nitrogen": 0}, "what": "one cell of amorphous Ge₀.₉Zr₀.₁O₂", "formula": "Zr4Ge34O76", "method": "Quenched from the melt with the learned potential PET-MAD, which also gave the vibrations, and relaxed with its cell in r²SCAN (our DFT code). The gap with vibrations is from one snapshot, so its difference from the gap at rest is noisy. A gap is at Γ. It passes over one filled level for every 20 anions, and up to as many empty ones that are spread over fewer than ten atoms. The optical permittivity is from r²SCAN in VASP.", "check_against_measurements": {"summary": "Barriers for holes were compared with 18 photoemission values from three groups, mostly of simple oxides on GaN. A change of insulator within one group's values was 0.63 eV off, against 1.03 eV for predicting no change, but among the metal oxides alone it was hardly better than predicting no change. Barriers for electrons failed the same check (1.6 eV off, no better than no change), and oxynitrides, the interface's own dipole and the other properties are unchecked.", "properties": {"barrier for holes": {"bar": "missed, with an error in a change of 0.63 eV, where 0.5 was allowed and predicting no change gives 1.03", "least_change_taken_as_resolved": "0.65 eV"}}, "failed": {"barrier for electrons": "an error in a change of 1.63 eV, against a bar of 0.50 and 1.60 for predicting no change"}}, "known_limit": "Against 12 measured cases on GaN and SiC, ten of this method's conduction edges were within about 0.8 eV, as often high as low. MgO's was about 3 eV too low, and that of an oxide of Al and Ti 1.5 eV too high. So a change in the barrier for electrons between insulators was no better than predicting none.", "caveats": ["By our own rule, a cell is partly crystallised if its cations' strongest Bragg peak is over half a perfect crystal's. Glassy ones have 0.15 to 0.4 of it, and some lie between.", "The hybrid's gaps of these glasses can miss those of real films by about 2 eV either way. Silica's is 9.9 eV against a measured 8.9 (Afanas'ev and Stesmans, 2000), and MgO's barriers on GaN are 2.3 eV for holes and 0.1 for electrons, against a measured 1.2 and 2.8 (Supardan and colleagues, 2019)."], "quench_ps": 14.7, "partly_crystallised": false, "density_g_cm3": 3.695, "optical_permittivity_zz": 2.678, "gap_ev": {"r2scan": 3.578, "hse06": 4.724, "dielectric_dependent_pbe0": 6.744, "dielectric_dependent_pbe0_with_vibrations": 6.365}, "cations": {"Ge": {"anions_around": 4.088, "median_bond_angstrom": 1.75}, "Zr": {"anions_around": 6.0, "median_bond_angstrom": 2.156}}, "largest_force_left_ev_angstrom": 0.034, "structure_from_learned_potential": {"lattice_angstrom": [[12.247, 0.0, 0.0], [0.0, 12.247, 0.0], [0.0, 0.0, 12.247]], "sites_fractional": [["O", 0.8805, 0.0718, 0.8135], ["O", 0.6068, 0.3951, 0.0251], ["O", 0.0938, 0.9115, 0.2589], ["Ge", 0.0765, 0.6584, 0.9436], ["Ge", 0.4672, 0.3906, 0.9959], ["O", 0.9861, 0.3153, 0.8828], ["O", 0.8931, 0.4621, 0.0535], ["Ge", 0.519, 0.2123, 0.8135], ["Ge", 0.8315, 0.8185, 0.2723], ["O", 0.1214, 0.7152, 0.8206], ["Ge", 0.9218, 0.4434, 0.9176], ["O", 0.015, 0.1331, 0.3164], ["O", 0.2775, 0.2918, 0.6116], ["Ge", 0.5875, 0.8728, 0.3229], ["Ge", 0.1196, 0.2734, 0.9278], ["Ge", 0.0418, 0.3923, 0.5375], ["Zr", 0.8182, 0.2252, 0.8165], ["O", 0.8113, 0.4269, 0.8247], ["Ge", 0.7122, 0.4864, 0.7332], ["O", 0.5026, 0.2622, 0.68], ["O", 0.254, 0.8499, 0.12], ["O", 0.5108, 0.3362, 0.2837], ["Ge", 0.4131, 0.3397, 0.6089], ["Ge", 0.2343, 0.7116, 0.1415], ["O", 0.9658, 0.2405, 0.1522], ["O", 0.4703, 0.0776, 0.8065], ["O", 0.8695, 0.9528, 0.2854], ["Ge", 0.4299, 0.4453, 0.2376], ["O", 0.3122, 0.4948, 0.2987], ["Ge", 0.1179, 0.0291, 0.9898], ["O", 0.4905, 0.7721, 0.298], ["O", 0.7089, 0.7991, 0.3408], ["O", 0.4147, 0.5104, 0.9303], ["O", 0.5897, 0.1819, 0.0899], ["O", 0.0923, 0.8145, 0.4698], ["Zr", 0.1472, 0.4811, 0.3034], ["Ge", 0.798, 0.3297, 0.5376], ["O", 0.022, 0.5396, 0.887], ["O", 0.6997, 0.4158, 0.6159], ["O", 0.3614, 0.6524, 0.1428], ["O", 0.4376, 0.2834, 0.9051], ["O", 0.3604, 0.4514, 0.7036], ["O", 0.0714, 0.9026, 0.6843], ["Ge", 0.9022, 0.3704, 0.1658], ["O", 0.286, 0.852, 0.7355], ["O", 0.6239, 0.7626, 0.8665], ["O", 0.2064, 0.0575, 0.1046], ["O", 0.3152, 0.9157, 0.3282], ["O", 0.5797, 0.986, 0.2354], ["O", 0.5028, 0.87, 0.6982], ["Zr", 0.907, 0.0762, 0.1875], ["Ge", 0.0866, 0.9376, 0.5462], ["O", 0.5983, 0.0665, 0.6139], ["O", 0.0952, 0.4247, 0.67], ["O", 0.5732, 0.7342, 0.0876], ["O", 0.7414, 0.6247, 0.7133], ["O", 0.7067, 0.366, 0.4247], ["O", 0.1551, 0.6831, 0.2662], ["O", 0.0031, 0.7487, 0.0283], ["Ge", 0.2936, 0.0301, 0.4148], ["Ge", 0.6268, 0.0449, 0.114], ["O", 0.1414, 0.9125, 0.9148], ["Ge", 0.4484, 0.5347, 0.7957], ["O", 0.8321, 0.2562, 0.6608], ["O", 0.9986, 0.0266, 0.0663], ["O", 0.1802, 0.324, 0.2935], ["O", 0.5554, 0.9307, 0.4476], ["O", 0.3996, 0.0998, 0.4769], ["O", 0.9935, 0.4449, 0.2466], ["O", 0.7643, 0.3315, 0.1896], ["O", 0.5321, 0.5484, 0.2272], ["O", 0.7657, 0.0654, 0.1188], ["Ge", 0.0716, 0.7898, 0.3302], ["Ge", 0.1542, 0.85, 0.7872], ["Ge", 0.5396, 0.0667, 0.4844], ["Ge", 0.7507, 0.7247, 0.8113], ["O", 0.7997, 0.772, 0.1405], ["O", 0.1798, 0.6287, 0.038], ["Ge", 0.8642, 0.7751, 0.016], ["Ge", 0.5537, 0.8215, 0.9781], ["O", 0.2087, 0.0086, 0.5262], ["Ge", 0.226, 0.9567, 0.2164], ["O", 0.6579, 0.2187, 0.8265], ["Ge", 0.2202, 0.3777, 0.7119], ["O", 0.4218, 0.8173, 0.9211], ["O", 0.1561, 0.2892, 0.0614], ["O", 0.418, 0.6612, 0.7425], ["Ge", 0.9759, 0.1577, 0.455], ["O", 0.9402, 0.7369, 0.3179], ["O", 0.2341, 0.0956, 0.2976], ["Ge", 0.8102, 0.9524, 0.828], ["O", 0.8224, 0.6721, 0.9245], ["O", 0.5774, 0.9573, 0.0122], ["O", 0.216, 0.3443, 0.8478], ["O", 0.673, 0.9851, 0.8144], ["O", 0.6002, 0.1729, 0.4151], ["O", 0.1256, 0.1346, 0.8941], ["O", 0.7986, 0.2613, 0.982], ["Ge", 0.4101, 0.7992, 0.7796], ["O", 0.9064, 0.4279, 0.5279], ["O", 0.9802, 0.0281, 0.519], ["O", 0.4716, 0.378, 0.4891], ["Ge", 0.4916, 0.6791, 0.1913], ["Ge", 0.6916, 0.2868, 0.0705], ["Ge", 0.578, 0.3149, 0.4067], ["O", 0.0679, 0.2526, 0.5139], ["O", 0.5792, 0.4821, 0.7895], ["O", 0.3869, 0.3892, 0.1119], ["Zr", 0.1331, 0.2088, 0.206], ["O", 0.8481, 0.2157, 0.4481], ["O", 0.8239, 0.8317, 0.7495], ["O", 0.1184, 0.4821, 0.4575], ["O", 0.8285, 0.9014, 0.9614], ["Ge", 0.5608, 0.9957, 0.7306]]}, "structure_after_r2scan": {"lattice_angstrom": [[12.361, 0.017, -0.309], [0.017, 12.133, -0.124], [-0.309, -0.124, 12.147]], "sites_fractional": [["O", 0.8647, 0.0653, 0.843], ["O", 0.6091, 0.4045, 0.038], ["O", 0.079, 0.9172, 0.2614], ["Ge", 0.0707, 0.6684, 0.9389], ["Ge", 0.4708, 0.4023, 0.9991], ["O", 0.9851, 0.3222, 0.8824], ["O", 0.9225, 0.4637, 0.057], ["Ge", 0.5242, 0.216, 0.8206], ["Ge", 0.83, 0.7933, 0.2738], ["O", 0.1118, 0.7279, 0.8194], ["Ge", 0.9231, 0.4544, 0.9147], ["O", 0.9965, 0.1382, 0.3], ["O", 0.2821, 0.277, 0.6176], ["Ge", 0.6032, 0.8857, 0.3205], ["Ge", 0.1184, 0.2782, 0.9326], ["Ge", 0.0396, 0.3926, 0.5306], ["Zr", 0.8206, 0.2251, 0.8259], ["O", 0.8082, 0.4282, 0.8257], ["Ge", 0.7078, 0.484, 0.7311], ["O", 0.5123, 0.2654, 0.6856], ["O", 0.2392, 0.8627, 0.1263], ["O", 0.5085, 0.3505, 0.2875], ["Ge", 0.4134, 0.3324, 0.6121], ["Ge", 0.2312, 0.7217, 0.1444], ["O", 0.9749, 0.2072, 0.1067], ["O", 0.47, 0.0828, 0.8072], ["O", 0.8587, 0.9272, 0.2447], ["Ge", 0.4298, 0.4617, 0.2399], ["O", 0.3135, 0.5147, 0.2957], ["Ge", 0.1136, 0.0266, 0.984], ["O", 0.4944, 0.8068, 0.2695], ["O", 0.7118, 0.7939, 0.3456], ["O", 0.4231, 0.5222, 0.9289], ["O", 0.598, 0.1855, 0.0927], ["O", 0.1112, 0.8209, 0.4734], ["Zr", 0.156, 0.4715, 0.2983], ["Ge", 0.7969, 0.3223, 0.542], ["O", 0.016, 0.55, 0.8744], ["O", 0.695, 0.4012, 0.6189], ["O", 0.3596, 0.669, 0.1353], ["O", 0.4428, 0.2912, 0.9072], ["O", 0.3603, 0.4458, 0.7061], ["O", 0.0714, 0.9176, 0.6861], ["Ge", 0.909, 0.3374, 0.1308], ["O", 0.2792, 0.8365, 0.7184], ["O", 0.6158, 0.7543, 0.8568], ["O", 0.1756, 0.0679, 0.1169], ["O", 0.3017, 0.9212, 0.34], ["O", 0.6263, 0.0048, 0.2472], ["O", 0.4924, 0.8761, 0.6865], ["Zr", 0.9225, 0.0463, 0.1616], ["Ge", 0.0922, 0.9456, 0.5481], ["O", 0.6052, 0.066, 0.6234], ["O", 0.1054, 0.4232, 0.6617], ["O", 0.5736, 0.7235, 0.0715], ["O", 0.7348, 0.622, 0.7038], ["O", 0.7064, 0.3659, 0.4253], ["O", 0.1545, 0.691, 0.2651], ["O", 0.99, 0.7517, 0.021], ["Ge", 0.2888, 0.0385, 0.4279], ["Ge", 0.6441, 0.0487, 0.1135], ["O", 0.1814, 0.928, 0.9087], ["Ge", 0.4518, 0.5374, 0.7928], ["O", 0.8302, 0.2475, 0.67], ["O", 0.9914, 0.983, 0.0295], ["O", 0.2141, 0.3253, 0.3039], ["O", 0.562, 0.9372, 0.4452], ["O", 0.4022, 0.1021, 0.4901], ["O", 0.022, 0.376, 0.2301], ["O", 0.7829, 0.3275, 0.1945], ["O", 0.5294, 0.5666, 0.2356], ["O", 0.7789, 0.076, 0.0928], ["Ge", 0.0735, 0.7932, 0.3352], ["Ge", 0.1593, 0.8566, 0.784], ["Ge", 0.5419, 0.0711, 0.4918], ["Ge", 0.7435, 0.7175, 0.811], ["O", 0.8062, 0.7133, 0.1529], ["O", 0.1727, 0.6375, 0.0379], ["Ge", 0.8499, 0.7485, 0.0261], ["Ge", 0.5566, 0.8227, 0.9703], ["O", 0.2095, 0.0244, 0.5406], ["Ge", 0.2106, 0.9668, 0.2271], ["O", 0.6625, 0.2171, 0.8452], ["Ge", 0.2247, 0.3684, 0.7136], ["O", 0.4246, 0.826, 0.9081], ["O", 0.1634, 0.3019, 0.0664], ["O", 0.4226, 0.6593, 0.7286], ["Ge", 0.9689, 0.1559, 0.4418], ["O", 0.9451, 0.7342, 0.3388], ["O", 0.2198, 0.1025, 0.3116], ["Ge", 0.7966, 0.945, 0.8587], ["O", 0.8079, 0.6497, 0.9248], ["O", 0.5693, 0.9548, 0.0294], ["O", 0.2147, 0.3404, 0.8503], ["O", 0.6595, 0.9726, 0.8323], ["O", 0.5928, 0.1797, 0.423], ["O", 0.1127, 0.1387, 0.8961], ["O", 0.8061, 0.2875, 0.9944], ["Ge", 0.4083, 0.7987, 0.7663], ["O", 0.904, 0.4216, 0.5401], ["O", 0.9823, 0.0238, 0.4995], ["O", 0.4673, 0.3791, 0.4954], ["Ge", 0.4926, 0.693, 0.1809], ["Ge", 0.6932, 0.2936, 0.079], ["Ge", 0.5745, 0.323, 0.4135], ["O", 0.0654, 0.2532, 0.4961], ["O", 0.5802, 0.4812, 0.7893], ["O", 0.3883, 0.4059, 0.1094], ["Zr", 0.1249, 0.2261, 0.2109], ["O", 0.8404, 0.2057, 0.4557], ["O", 0.8231, 0.8289, 0.7728], ["O", 0.1032, 0.4837, 0.4454], ["O", 0.7902, 0.8752, 0.9875], ["Ge", 0.5568, 0.9964, 0.734]]}, "run_times": ["r²SCAN and HSE06 on the channel's crystal in our DFT code (8 atoms): 8 s on 16 vCPUs (Intel Xeon).", "melt, quench and vibrations of the glass with PET-MAD, 6 runs (114 atoms): 2,086 to 2,244 s each on 4 vCPUs (AMD EPYC).", "r²SCAN relaxation of the glass in our DFT code, 6 runs (114 atoms): 181 to 609 s each on 16 vCPUs (AMD EPYC, Intel Xeon).", "levels of the glass in our DFT code, once with HSE06 and twice with dielectric-dependent PBE0, 6 runs (114 atoms): 412 to 1,887 s each on 16 vCPUs (AMD EPYC, Intel Xeon).", "melt and quench of the insulator on the channel with PET-MAD, 10 runs (285 atoms): 617 to 4,055 s each on 16 vCPUs (AMD EPYC, Intel Xeon).", "r²SCAN relaxation of the stack in our DFT code, 10 runs (381 atoms): 232 to 608 s each on 16 vCPUs (Intel Xeon)."]}